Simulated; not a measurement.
{"formula": "RbTaO3", "space_group": "C2/m", "property": "point defect", "of": {"defect": "C on O's site", "site": ["O", "4i", 0.1227, 0, 0.448]}, "method": {"name": "HSE06 supercell at one k-point, with the atoms held where r²SCAN left them after a search in PBEsol, and corrected for its size", "program": "VASP 6.6.1, with our DFT code for the band gap and the permittivities, and pydefect 0.10.1 for the correction"}, "notes": ["The remaining notes are on the crystal's structure and ground state.", "In a wide-gap oxide of Ti, V, Nb, Ta, Mo or W, the gap in r²SCAN is typically 0 to 15% below the measured edge of absorption, by our tests."], "caution": "Some of these results are doubtful; see the notes after them.", "values": {"host_band_gap_eV": 5.13, "stable_charges": null, "transition_levels": [{"charges": "+4/+3", "above_valence_band_eV": 1.97, "below_conduction_band_eV": 3.16}, {"charges": "+3/+2", "above_valence_band_eV": 2.9, "below_conduction_band_eV": 2.23}, {"charges": "+2/+1", "above_valence_band_eV": 3.02, "below_conduction_band_eV": 2.11}, {"charges": "+1/-2", "above_valence_band_eV": null, "below_conduction_band_eV": null}]}, "structure": {"cell": {"a": 9.614, "b": 8.52, "c": 8.169, "beta": 95.06}, "sites": [["Rb", "4g", 0, 0.234, 0], ["Rb", "4i", 0.3382, 0, 0.2608], ["Ta", "4h", 0, 0.1894, 0.5], ["Ta", "4i", 0.2604, 0, 0.6959], ["O", "4i", 0.1227, 0, 0.448], ["O", "4i", 0.3315, 0, 0.909], ["O", "8j", 0.1135, 0.34, 0.3977], ["O", "8j", 0.1197, 0.1672, 0.7111]], "relaxed_in": "r²SCAN", "starting_structure": "a measured one from the Crystallography Open Database"}, "ground_state": {"method": "r²SCAN", "program": "our DFT code", "energy_above_hull_meV_per_atom": 0, "magnetic_order": "none"}, "notes_on_the_results": {"notes": ["Charges from +4 to −2 were calculated, in a supercell of 60 atoms whose images lie 9.6 Å apart. There, at one mean-value k-point, away from Γ, VASP relaxed 24 defect structures with PBEsol, and then, with r²SCAN, the best at each charge that the defect held. A relaxation stops, often at its first step in the second functional, once it is predicted to gain under 4 meV more in the first or 8 meV in the second, and that gain is counted. One that runs out of steps may have up to 50 meV left. The size correction (after Kumagai and Oba) uses a static permittivity of 8 to 22 by axis. Of three sites it is on the one that is lowest at a charge of −2, by 0.58 and 1.39 eV in PBEsol. Its other charges were started only there, and on another site its levels may differ. Of the four sites that O has, only three were calculated.", "VASP then ran HSE06 on seven of the defect's structures and on the perfect cell, with the atoms held. Those are the states that were stable in r²SCAN or might become so, and the hybrid hasn't tested any other charge. The valence-band top is the perfect cell's highest level, moved by r²SCAN's step from its k-point to the true top, and the gap of 5.1 eV is HSE06's by our DFT code. These values leave out spin–orbit coupling, which narrows the ground state's gap by 0.03 eV.", "The study in r²SCAN has these doubts. The closed shell at a charge of 0 came out unstable beside a stable open one, from whose structure it wasn't started. So a lower form or spin of it may have been missed, and its energy and levels aren't settled. The hybrid ran only on its structures, so a level beside a charge of 0 isn't settled here either.", "As the Fermi level rises through the gap, the defect's charge seems to go from +4 to +3, then +2, then +1, then −2. (+4/+3) lies 1.97 eV above the valence-band top and 3.16 eV below the conduction-band bottom. (+3/+2) lies 2.90 eV above the valence-band top and 2.23 eV below the conduction-band bottom. (+2/+1) lies 3.02 eV above the valence-band top and 2.11 eV below the conduction-band bottom. (+1/−2) isn't settled, and came out 3.11 eV above the valence-band top and 2.02 eV below the conduction-band bottom. It takes more than one electron at once (negative U), and there the charge 0 lies 0.22 eV higher and −1 lies 0.33 eV higher.", "Counting from the valence-band top, the study from r²SCAN's energies, in the same gap, has (+4/+3) at 1.86 eV; (+3/+2) at 2.84 eV; (+2/+1) at 2.86 eV; (+1/−2) at 3.05 eV. Not all of that study's levels are settled.", "At a charge of −2, it has 3 Ta at 1.98 to 2.27 Å and 1 Rb at 2.76 Å, where O had 3 Ta at 2.06 to 2.32 Å and 1 Rb at 2.68 Å. At a charge of +1, with one unpaired electron and 51% of the atoms' spin on one C, it has 1 O at 1.46 Å and 2 Ta at 2.10 to 2.21 Å, where O had 3 Ta at 2.06 to 2.32 Å and 1 Rb at 2.68 Å (of which 1 Rb is now 2.93 Å away and 1 Ta is now 2.43 Å away), and lies 0.6 Å off the site. At a charge of +2, it has 2 O at 1.50 Å, where O had 3 Ta at 2.06 to 2.32 Å and 1 Rb at 2.68 Å (of which 1 Rb is now 3.04 Å away and 3 Ta are now 2.50 to 4.24 Å away), and lies 1.7 Å off the site. At a charge of +3, with one unpaired electron and 54% of the atoms' spin on one C, it has 2 O at 1.41 Å, where O had 3 Ta at 2.06 to 2.32 Å and 1 Rb at 2.68 Å (of which 1 Rb is now 3.15 Å away and 3 Ta are now 2.52 to 4.29 Å away), and lies 1.7 Å off the site. At a charge of +4, it has 2 O at 1.33 Å, where O had 3 Ta at 2.06 to 2.32 Å and 1 Rb at 2.68 Å (of which 1 Rb is now 3.29 Å away and 3 Ta are now 2.53 to 4.39 Å away), and lies 1.8 Å off the site.", "No charge more positive than +4 was calculated, though it may reach one, so a level may be missing. Only the nearest neighbours are listed, so longer bonds may be left out.", "The charge +2 is stable by only 0.06 eV, which is within this method's error, so it may not be stable at all. In such a compound of Ta, HSE06's gap may be too wide as well as too narrow, and the levels' depths err with it."], "on_the_method": {"known_error": "Only two deep acceptors' levels were checked, which were 0.06 and 0.13 eV deeper than measured."}}, "run_times": {"this_property": ["Our DFT code, r²SCAN single point (20 atoms, 32 k-points): 14 s on 4 vCPUs (Intel Xeon 6975P-C).", "Our DFT code, HSE06 single point with band energies (20 atoms, 18 k-points, bands at 4 k-points): 80 s on 16 vCPUs (AMD EPYC).", "Our DFT code, r²SCAN single point with band energies (20 atoms, 75 k-points, bands at 4 k-points): 17 s on 4 vCPUs (Intel Xeon Platinum 8488C).", "Our DFT code, r²SCAN DFPT Γ-point phonons, permittivity and Born charges with their ground state (20 atoms, 32 k-points, further k-points of its own for the field's response): 31 s on 16 vCPUs (AMD EPYC).", "pydefect, finite-size charge corrections, 32 runs: 2 to 4 s each on 4 vCPUs, summing to 75 s.", "Its runs, timed or not, include those on the perfect crystal, and the semilocal search for the defect's structures."]}}